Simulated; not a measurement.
{"formula": "Ti4In3", "space_group": "P6/mmm", "property": "magnetic moments under pressure", "method": {"name": "r²SCAN, from cells of slightly less and more volume with the shape and atoms relaxed, at 0 K", "program": "dft", "known_error": "In our tests of r²SCAN on three strongly magnetic metals, the net moment's fall with pressure was within 12% of the measured one in two of them, but three times too small in YFe₂, and in 29 crystals whose d ln m/d ln V was 1 or more, another meta-GGA found no magnetic order in half, and typically differed by a factor of two in the rest."}, "caution": "The crystal's structure or ground state is in some doubt; see the notes after the results.", "structure": {"cell": {"a": 5.529, "c": 5.047}, "sites": [["Ti", "2c", "1/3", "2/3", 0], ["Ti", "2e", 0, 0, 0.2273], ["In", "3g", 0.5, 0, 0.5]], "relaxed_in": "r²SCAN", "starting_structure": "a guess, made by putting other elements into a known structure and scaling its cell"}, "values": {"log_moment_slope_with_log_volume": 14.3, "hydrostatic_bulk_modulus_GPa": 96.1}, "ground_state": {"method": "r²SCAN", "program": "dft", "energy_above_hull_meV_per_atom": 170, "magnetic_order": "antiferromagnetic", "kind_of_order_is_decided_in_this_method": false}, "notes_on_the_results": {"notes": ["With 2% less and more volume (steps of 0.02 in ln V), and the shape and atoms relaxed, in the same magnetic order, the pressure changes by +2.01 and −1.83 GPa, which is a bulk modulus of 96.1 GPa. Each 1% of volume changes a by 0.34% and c by 0.32%.", "The integral of the spin density's size, which is 0.20 μB per atom, changes by −31.52% when squeezed and by +25.56% when stretched, so d ln m/d ln V is 14.27.", "The remaining notes are on the crystal's structure and ground state.", "The magnetic order is undecided, since the lowest states are too close to rank with confidence. Only some starts reach its moments, and DFT often gives such a metal moments that the real one lacks, so this one's may not be real."]}, "run_times": {"this_property": ["r²SCAN relaxation in a fixed cell, 6 runs (7 atoms, 810 k-points, spin-polarised): from 14 s (1 step) to 28 s (3 steps) on 16 vCPUs (AMD EPYC), summing to 2.2 min."]}}